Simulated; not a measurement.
{"formula": "Ge", "space_group": "P6_3/mmc", "property": "point defect", "of": {"defect": "interstitial Ge"}, "method": {"name": "HSE06 supercell at one k-point, with the atoms held where r²SCAN left them after a search in PBEsol, and corrected for its size", "program": "VASP 6.6.1, with our DFT code for the band gap and the permittivities, our DFT code for the step to the valence-band top, and pydefect 0.10.1 for the correction", "known_error": "This sort of defect wasn't checked systematically, but donors' levels deeper than 0.1 eV were 0.3 eV from measured ones on average, and anion vacancies' 0.5 eV; those tests had no host whose gap r²SCAN closes. Any check of this hybrid's levels against measurement, here or in the notes, used r²SCAN's step from the supercell's highest filled level to the valence-band top. None was repeated with the hybrid's own step, which is used here. That step is calculated in our DFT code, and is taken to be the same in VASP."}, "notes": ["Charges from +4 to −2 were calculated, in a supercell of 48 atoms whose images lie 10.4 Å apart. There, at one mean-value k-point, away from Γ, VASP relaxed 29 defect structures with PBEsol, and then, with r²SCAN, the best at each charge that the defect held. A relaxation stops, often at its first step in the second functional, once it is predicted to gain under 4 meV more in the first or 8 meV in the second, and that gain is counted. One that runs out of steps may have up to 50 meV left. The size correction (after Kumagai and Oba) uses a static permittivity of 13.9 to 15.6 by axis, from our DFT code's perturbation theory with r²SCAN. That functional gives this crystal a direct gap of only 0.10 eV, so the permittivity is a rough one, from a coarse k-mesh that avoids the points of high symmetry.", "Only the nearest neighbours are listed, so longer bonds may be left out."], "caution": "Some of these results are doubtful; see the notes after them.", "structure": {"cell": {"a": 3.996, "c": 6.603}, "sites": [["Ge", "4f", "1/3", "2/3", 0.063]], "relaxed_in": "r²SCAN", "starting_structure": "a calculated one from the Materials Project"}, "values": {"host_band_gap_eV": 0.39, "stable_charges": [2, 0], "transition_levels": [{"charges": "+2/0", "above_valence_band_eV": 0.0, "below_conduction_band_eV": 0.39}]}, "ground_state": {"method": "r²SCAN", "program": "our DFT code", "energy_above_hull_meV_per_atom": 16, "magnetic_order": "none"}, "notes_on_the_results": {"notes": ["VASP then ran HSE06 on four of the defect's structures and on the perfect cell, with the atoms held. Those are the states that were stable in r²SCAN or might become so, and the hybrid hasn't tested any other charge. The valence-band top is the perfect cell's highest level, moved by HSE06's own step from its k-point to the true top, and the gap of 0.4 eV is HSE06's by our DFT code. The step from the perfect cell's highest filled level to the valence-band top is 0.58 eV, by two HSE06 runs in our DFT code on r²SCAN's structures: the perfect supercell at its one k-point, and the crystal's own cell on a k-mesh. Having only one k-point shifts that level, usually downwards through the exact exchange, and counting the step from it cancels that error.", "As the Fermi level rises through the gap, the defect's charge goes from +2 to 0. (+2/0) lies 0.00 eV above the valence-band top and 0.39 eV below the conduction-band bottom. It takes more than one electron at once (negative U), and there the charge +1 lies 0.23 eV higher. No negative state was found to be stable in the gap (though the crossing (0/−1) lies only 0.43 eV inside the conduction band).", "Counting from the valence-band top, the study from r²SCAN's energies, in the same gap, has no level in the gap.", "At a charge of +2, it has 12 Ge at 2.67 to 3.19 Å. At a charge of 0, it has 6 Ge at 2.46 to 2.98 Å, and one Ge atom has moved 1.6 Å away from it.", "That near the valence-band top, and at so high a charge, (+2/0) may not lie in the gap at all, given the error of the correction for the cell's size.", "The remaining notes are on the crystal's structure and ground state.", "Another structure of this formula, a measured one (COD 9011999) in space group Fd-3m, lies 15 meV per atom below the crystal.", "In r²SCAN, a gap as narrow as this crystal's is often half the real one, or less."]}, "run_times": {"this_property": ["Our DFT code, r²SCAN single point, 2 runs (4 atoms): 5 s (144 k-points) and 12 s (2,890 k-points) on 4 vCPUs (AMD EPYC).", "Our DFT code, HSE06 single point with band energies, 3 runs (4 atoms, 196 k-points): from 17 s (bands at 1 k-point) to 19 s (bands at 3 k-points) on 16 vCPUs (AMD EPYC), summing to 55 s.", "Our DFT code, r²SCAN single point with band energies (4 atoms, 320 k-points, bands at 4 k-points): 4 s on 4 vCPUs (AMD EPYC).", "Our DFT code, r²SCAN DFPT permittivity and Born charges with their ground state (4 atoms, 144 k-points): 2.2 min on 4 vCPUs (AMD EPYC).", "Our DFT code, r²SCAN DFPT Γ-point phonons with their ground state (4 atoms, 144 k-points): 3.0 min on 4 vCPUs (AMD EPYC).", "pydefect, finite-size charge corrections, 30 runs: 2 to 3 s each on 4 vCPUs, summing to 62 s.", "Our DFT code, HSE06 single point of the perfect supercell for the step to the valence-band top (48 atoms, 1 k-point): 7 s on 16 vCPUs (Intel Xeon).", "Our DFT code, HSE06 single point with band edges for the step to the valence-band top (4 atoms, 196 k-points): 4 s on 16 vCPUs (Intel Xeon).", "Its runs, timed or not, include those on the perfect crystal, and the semilocal search for the defect's structures."]}}